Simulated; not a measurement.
{"title": "Ti dissolved in Os", "series": ["Guests in Os, on the host's site", "Ti in elemental metals, on the host's site"], "method": "Plane-wave PAW DFT in our DFT code, in a neutral periodic cell of the ideal crystal, of fixed size, at 0 K, with no zero-point energy or spin–orbit coupling. The learned potential PET-OMat-S 1.0 proposed starting structures, and gives none of the values. r²SCAN relaxed them with quicker settings: a 3×3×2 k-mesh, a smearing of 0.2 eV, coarser grids, larger cores for a host's late metals, and plane waves that fade out around 390 eV. r²SCAN's energies are single points at those structures, on a 6×6×5 mesh (interpolated from a coarser one) with that cutoff at 570 eV and a search for lower electronic and magnetic states, and are extrapolated from a smearing of 0.1 eV to none. PBEsol, RPBE and optB86b-vdW gave single points on the coarse mesh, with spin only where r²SCAN has moments and with those structures stretched to each one's own lattice, and take r²SCAN's correction for the mesh.", "definitions": "A solution energy is that of putting one guest atom in the crystal, and is positive where that costs energy. The guest comes from hexagonal close-packed Ti. A removed host atom joins the host. A relaxation volume is by how much the defect would swell the crystal at a fixed shape (which the bulk modulus also assumes), from the cell's pressure. The strain energy is roughly what that swelling would take off the solution energy, and hasn't been taken off. A route's highest saddle includes the making of any vacancy, and so is its activation energy in equilibrium, along its easiest direction. Routes and sites that aren't listed aren't compared, and may be lower.", "known_errors": "These solution energies haven't been checked against measurements. In metals, solutes' activation energies by vacancies were on average 6% off the measured ones, and their differences 74%. That misses our mark for the differences. In tests, a final mesh 1.6 times as dense moved 9 solution energies by 0.03 eV on average (0.9% of their size, and 0.06 eV at most). Cells of twice the size moved 15 solution energies by 0.05 eV on average (1.4% of their size, and 0.19 eV at most). VASP in our DFT code's place moved 9 solution energies by 0.01 eV on average (0.3% of their size, and 0.03 eV at most).", "host": {"name": "Os", "structure": "hexagonal close-packed", "space_group": "P6_3/mmc (194)", "r²SCAN lattice constants, Å": [2.738, 2.738, 4.318], "r²SCAN bulk modulus, GPa": 427, "supercell": "96 sites, at least 10.95 Å from their images"}, "sites": {"on the Os site": {"solution energy, eV": {"r²SCAN": -1.18, "PBEsol": -1.05, "RPBE": -1.03, "optB86b-vdW": -1.15}, "agreement": "r²SCAN, PBEsol, RPBE and optB86b-vdW put it from -1.18 to -1.03 eV, a spread of 13% of r²SCAN's value.", "in r²SCAN": {"guest's nearest atoms' distances, Å": {"Os": [2.69, 2.69, 2.69, 2.69, 2.69, 2.69, 2.76, 2.76, 2.76, 2.76, 2.76, 2.76]}, "guest's Bader charge, e": 1.52, "guest's Bader volume, Å³": 8.3, "guest's moment, μB": 0.0, "relaxation volume, Å³": 1.2, "those distances in the perfect crystal, Å": {"Os": [2.68, 2.68, 2.68, 2.68, 2.68, 2.68, 2.74, 2.74, 2.74, 2.74, 2.74, 2.74]}, "guest's distance from the site, Å": 0.0, "largest move of a host atom, Å": 0.02, "strain energy of the fixed cell, eV": 0.0, "atoms around the guest (x y z from it, Å)": "Os 1.38 -0.79 -2.17; Os -1.38 -0.79 -2.17; Os -1.38 -0.79 2.17; Os 0.00 1.59 -2.17; Os 0.00 1.59 2.17; Os 1.38 -0.79 2.17; Os -2.76 0.01 0.00; Os -1.37 -2.39 0.00; Os 1.37 -2.39 0.00; Os -1.38 2.39 0.00; Os 2.76 0.01 0.00; Os 1.39 2.39 0.00"}}}, "compared": {"each route's highest saddle over the guest on its lowest site, eV": {"by vacancies": {"r²SCAN": 6.38, "PBEsol": 6.63, "RPBE": 5.96, "optB86b-vdW": 6.32}}}, "run_times": ["r²SCAN relaxation of the perfect supercell, in our DFT code (96 atoms): 90 s on 16 vCPUs (AMD EPYC).", "r²SCAN single points at the full cutoff, on the fine mesh with a search for lower electronic states, and on the coarse mesh, in our DFT code (96 atoms): 1,762 s on 16 vCPUs (AMD EPYC).", "single points in PBEsol, RPBE, optB86b-vdW, in our DFT code (96 atoms): 238 s on 8 vCPUs (AMD EPYC).", "relaxations of a reference crystal or molecule in each functional, in our DFT code, 4 runs (2 atoms): 12 to 20 s each on 8 vCPUs (AMD EPYC).", "a search for single sites' forms with the learned potential PET-OMat-S 1.0, which only proposes structures (96 atoms): 44 s on 4 vCPUs (AMD EPYC).", "r²SCAN relaxations of one site, in our DFT code (96 atoms): 509 s on 8 vCPUs (Intel Xeon).", "r²SCAN single points at the full cutoff, on the fine mesh with a search for lower electronic states, and on the coarse mesh, in our DFT code (96 atoms): 50 s on one H100.", "single points in PBEsol, RPBE, optB86b-vdW, in our DFT code (96 atoms): 14 s on one H100."]}